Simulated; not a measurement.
{"formula": "Ta3B4", "space_group": "Immm", "property": "surface energy and work function", "of": {"face": "(0 0 1)", "termination": "Ta, with B at 0.73 Å beneath it as cut"}, "method": {"name": "r²SCAN on a slab", "program": "dft", "known_error": "In our r²SCAN tests, work functions were 0.2 eV too low on average and up to 0.7 (37 faces of 16 crystals), and five elements' mean surface energies within 21% of measurement; compounds' are untested."}, "notes": ["The surface stress is rough: in our test on one face of a metal, it went from 0.8 to 1.9 N/m with the mesh and the thickness.", "The cut breaks 38.8 Ta–Ta (2.91 Å) and 19.4 Ta–B (2.54 Å) bonds per nm², for the two new faces together.", "The slab is bare and stoichiometric. A learned potential (PET-OMat) chose its cut and starting positions, from which r²SCAN relaxed it. A reconstruction may have been missed, and no other thickness was tried.", "The values leave out spin–orbit coupling."], "structure": {"cell": {"a": 3.134, "b": 3.285, "c": 14.01}, "sites": [["Ta", "2a", 0, 0, 0], ["Ta", "4j", 0.5, 0, 0.1852], ["B", "4i", 0, 0, 0.4358], ["B", "4j", 0.5, 0, 0.3666]], "relaxed_in": "r²SCAN", "starting_structure": "a calculated one from the Materials Project", "slab": {"atoms": 14, "thickness_A": 14.0, "surface_cell": {"a": 3.13, "b": 3.29, "gamma": 90.0}}}, "values": {"surface_energy_J_per_m2": 3.74, "work_function_eV": 4.14, "tensile_surface_stress_averaged_over_directions_N_per_m": 5.5, "outer_atoms_move_out_from_slab_middle_A": {"Ta": -0.05}}, "ground_state": {"method": "r²SCAN", "program": "dft", "energy_above_hull_meV_per_atom": 0, "magnetic_order": "none"}, "run_times": {"this_property": ["The learned potential PET-OMat, first guess at the structure, which DFT may not use (7 atoms): 8 s on 4 vCPUs (AMD EPYC).", "The learned potential PET-OMat, screening and relaxations of candidate slabs, 3 runs (at most 112 atoms): from 27 s (1 face) to 2.3 min (14 faces) on 16 vCPUs, summing to 3.3 min.", "r²SCAN relaxation in a fixed cell, 4 runs (cell with vacuum): from 10 s (14 atoms, 132 k-points, 5 steps) to 1.8 min (56 atoms, 36 k-points, 7 steps) on 16 vCPUs (AMD EPYC), summing to 3.1 min.", "r²SCAN single point, 8 runs: from 12 s (14 atoms, 306 k-points, cell with vacuum) to 88 s (56 atoms, 72 k-points, cell with vacuum) on 16 vCPUs (AMD EPYC), summing to 4.4 min.", "Together these used 2.9 vCPU-hours.", "These runs were for 4 cuts of its faces together."]}}